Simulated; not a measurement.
{"formula": "Pb2HgNpO6", "space_group": "R3", "property": "band gap", "method": {"name": "HSE06, without phonons or spin–orbit coupling", "program": "dft", "known_error": "We have no test on such magnets, and in our tests on four magnetic dioxides of actinides HSE06 missed the measured gap by 0.3 eV on average."}, "notes": ["Whether the gap is direct is judged in the zone of the magnetic cell, which is twice as large as the crystal's primitive cell and folds its bands.", "Spin–orbit coupling, which is left out, splits a partly filled f shell, and may change this gap markedly.", "The remaining notes are on the crystal's structure and ground state.", "A partly filled 5f shell has several states in r²SCAN, and a calculation can end in one that is up to 0.1 eV per atom above the lowest, with another gap and another ranking of the magnetic orders.", "The ground state's moments on neptunium are the spins alone, without the orbital moments that spin–orbit coupling brings. The real moments on neptunium, and their order, may be quite different, or they may vanish.", "r²SCAN puts the filled 5f levels of neptunium too high and the empty ones too low, so the real gap may be much wider than r²SCAN's, as it was by 1.5 to 2 eV in our tests of three dioxides.", "r²SCAN can choose the wrong magnetic order, or give one to a crystal that really has none."], "caution": "Some of these results are doubtful; see the notes after them.", "values": {"band_gap_eV": 2.69, "gap_type": "indirect", "least_direct_gap_eV": 3.0, "band_gap_with_spin_orbit_eV": null}, "structure": {"cell": {"a": 6.082, "c": 14.751}, "sites": [["Pb", "3a", 0, 0, 0], ["Pb", "3a", 0, 0, 0.4915], ["Hg", "3a", 0, 0, 0.2293], ["Np", "3a", 0, 0, 0.7178], ["O", "9b", 0.0101, 0.4184, 0.4553], ["O", "9b", 0.0965, 0.7171, 0.2959]], "relaxed_in": "r²SCAN", "starting_structure": "a calculated one from the Alexandria database"}, "ground_state": {"method": "r²SCAN", "program": "dft", "energy_above_hull_meV_per_atom": 65, "band_gap_eV": 1.78, "band_gap_with_spin_orbit_eV": 1.65, "magnetic_order": "antiferromagnetic"}, "notes_on_the_results": {"notes": ["The moments change markedly in HSE06: one on Np is 1.05 μB and has turned over, against 1.04 μB in r²SCAN.", "HSE06 with spin–orbit coupling isn't set up here for magnets. The change that the coupling makes in r²SCAN would leave a gap of 2.56 eV, but what it does to this partly filled shell there needn't hold in HSE06."]}, "run_times": {"this_property": ["HSE06 single point with band energies, 2 runs (20 atoms, 25 k-points, bands at 3 k-points, spin-polarised): 4.1 to 8.6 min each on 16 vCPUs (Intel Xeon).", "PBEsol+U single point, 2 runs (20 atoms, 16 k-points, spin-polarised): 8 to 9 s each on 4 vCPUs (AMD EPYC).", "PBEsol+U search for the lowest filling of the orbitals (20 atoms, 16 k-points, spin-polarised, light settings): 8 s on 4 vCPUs (AMD EPYC).", "Together these used 3.4 vCPU-hours."]}}